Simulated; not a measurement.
{"formula": "NaFe(SeO4)2", "space_group": "C2/m", "property": "relaxed structure and formation energy", "method": {"name": "r²SCAN+U (U = 2.5 eV on Fe)", "program": "dft", "known_error": "On oxides and halides with a U in our tests, it missed measured formation enthalpies by 0.03 eV per atom and volumes by 1% on average. Its competing phases and elements may have used any of our builds. Put on one zero, their energies agreed within 0.13 meV per atom in nine of ten, but about one magnetic run in fifty ended in another state."}, "notes": ["A learned potential took the relaxation's first steps, and DFT finished it. No distortion of lower symmetry was looked for, except any that an order of spins or orbitals brings, so the crystal may be unstable against one.", "The hull is built from a list of measured and predicted phases of these elements, in the same method. Most of those were relaxed by a learned potential and then loosely by DFT, which in a few left the potential's cell as it was.", "The energies of the metals with a U, and of O₂, F₂ and Cl₂, each have a shift that is fitted to measured formation enthalpies.", "A label such as O1 counts that element's sites, in the structure's order.", "Through its 6 O, Na shares edges with 2 Fe, and corners with 6 Se. Through its 6 O, Fe shares edges with 2 Na, and corners with 6 Se. Through its 4 O, Se shares corners with 3 Na and 3 Fe.", "The formation energy is relative to bcc Na, Fe's fitted energy, trigonal Se and O₂'s fitted energy.", "Our list of phases has no other structure of this formula, so none was compared.", "Its gap is called direct or indirect in the zone of the magnetic cell, which is twice as large as the crystal's primitive cell and folds its bands.", "In our tests on oxides, the gap in r²SCAN with a U missed measured ones by 0.5 eV on average, and was about as often too wide as too narrow.", "r²SCAN+U can choose the wrong magnetic order, or give one to a crystal that really has none."], "structure": {"cell": {"a": 8.241, "b": 5.465, "c": 7.124, "beta": 91.63}, "sites": [["Na", "2a", 0, 0, 0], ["Fe", "2c", 0, 0, 0.5], ["Se", "4i", 0.3626, 0, 0.7251], ["O", "4i", 0.2374, 0, 0.54], ["O", "4i", 0.2804, 0, 0.9266], ["O", "8j", 0.0194, 0.2538, 0.2925]], "relaxed_in": "r²SCAN+U (U = 2.5 eV on Fe)", "before_relaxation": {"source": "a measured one from the Crystallography Open Database", "space_group": "C2/m", "cell": {"a": 8.231, "b": 5.425, "c": 7.176, "beta": 92.44}, "sites": [["Na", "2a", 0, 0, 0], ["Fe", "2c", 0, 0, 0.5], ["Se", "4i", 0.3652, 0, 0.7241], ["O", "4i", 0.2362, 0, 0.5435], ["O", "4i", 0.2862, 0, 0.9246], ["O", "8j", 0.0178, 0.2537, 0.2952]]}}, "values": {"formation_energy_eV_per_atom": -1.201, "energy_above_hull_meV_per_atom": 0, "band_gap_eV": 2.52, "gap_is_direct": true, "least_direct_gap_eV": 2.52, "density_g_per_cm3": 3.78, "volume_Å3_per_atom": 13.36, "magnetic_order": "antiferromagnetic", "kind_of_order_is_decided_in_this_method": true, "net_moment_μB_per_formula_unit": 0.0, "dimensions_of_bonding": 3, "is_polar": false, "nearest_neighbours_Å": {"Se–O": 1.6, "Fe–O": 1.97, "Na–O": 2.38}, "neighbours": {"Na": "6 O (2 at 2.38 and 4 at 2.50 Å)", "Fe": "6 O (2 at 1.97 and 4 at 2.04 Å) [FeO₆ octahedron, angles 86 to 94°]", "Se": "4 O (1 at 1.60, 1 at 1.65 and 2 at 1.67 Å) [SeO₄ tetrahedron, angles 107 to 116°]", "O1": "1 Se at 1.65 Å and 1 Fe at 1.97 Å (Se–O–Fe 135°)", "O2": "1 Se at 1.60 Å and 1 Na at 2.38 Å", "O3": "1 Se at 1.67 Å, 1 Fe at 2.04 Å (Se–O–Fe 131°) and 1 Na at 2.50 Å"}, "shortest_distances_of_other_pairs_Å": {"Na–Fe": 3.56}, "lowest_mixture_of_other_formulas": [{"formula": "Fe2(SeO4)3", "space_group": "P2_1/c", "share_of_atoms": 0.708, "formation_energy_eV_per_atom": -1.024, "structure_is_from": "the Materials Project"}, {"formula": "Na2SeO4", "space_group": "Fddd", "share_of_atoms": 0.292, "formation_energy_eV_per_atom": -1.574, "structure_is_from": "the Materials Project"}], "energy_above_that_mixture_meV_per_atom": -16}, "measured": ["Measured at an unlisted temperature: a = 8.231 Å, b = 5.425 Å, c = 7.176 Å and β = 92.44° (Giester, Mineralogy and Petrology, 1993; COD 9013460). The relaxed volume is 0.2% larger. In the measured cell, the relaxed fractional coordinates put every atom within 0.05 Å of its measured place.", "Measured: volume 13.34 Å³/atom (diffraction)."], "notes_on_the_results": {"notes": ["The relaxed crystal is itself among the listed phases, one from the Materials Project, and the Materials Project or the COD lists a sample in its space group.", "Occupations of the d shells' natural orbitals, out of 1 for each spin, with U = 2.5 eV on Fe: Fe, majority 1.00, 0.99 × 4 and minority 0.24, 0.23, 0.10, 0.09, 0.06."]}, "run_times": {"relaxation_and_ground_state": ["r²SCAN+U single point, 9 runs: from 8 s (12 atoms, 64 k-points, light settings) to 17 s (24 atoms, 30 k-points, spin-polarised, light settings) on 4 vCPUs (AMD EPYC), summing to 1.9 min.", "r²SCAN+U single point, 6 runs (spin-polarised): from 7 s (24 atoms, 36 k-points, light settings) to 23 s (24 atoms, 144 k-points) on 16 vCPUs (AMD EPYC), summing to 81 s.", "r²SCAN+U relaxation (12 atoms, 64 k-points, spin-polarised, 7 steps): 10 s on 16 vCPUs (AMD EPYC).", "r²SCAN+U single point with band energies, 3 runs (24 atoms, 144 k-points, spin-polarised): from 37 s (bands at 67 k-points) to 50 s (bands at 15 k-points) on 16 vCPUs (AMD EPYC), summing to 2.3 min.", "Together these used 68 vCPU-minutes."]}}